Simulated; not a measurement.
{"film": "amorphous In–Ga–Zn oxide (In:Ga:Zn = 5:1:3)", "defect": "one added H", "method": "Plane-wave PAW DFT in VASP 6.6.1, with the potentials In_d, Ga_d_GW, Zn, O and H, at 450 eV, in a periodic amorphous cell of about 72 metal atoms, made self-consistent at the one k-point (¼, ¼, ¼). Each run begins with a rough one in PBEsol, which in a charged cell gives a BRMIX warning, as it starts from neutral atoms. Every run is a single point at a structure that r²SCAN relaxed in our DFT code, in a cell that a learned potential had quenched. A defect's structure is a minimum from a search about one site. It needn't be the lowest there, nor its charge the stable one. The cell has one defect for about 100 O, and a uniform background cancels any charge. Its O are matched to the perfect film's by the least movement, which also names any vacant site, and a distance from the defect is from the nearest of that site and its H. The O K edge is the absorption of X-rays by one O's 1s electron, in the dipole approximation, as the mean of three polarisations. The cell is made self-consistent, without spin, with a whole 1s electron or half of one taken from that O and from the cell, in the meta-GGA r²SCAN or LAK. With that density held, the empty levels are found at four special k-points. A line's energy is its level, plus the cost in total energy of the whole hole in the same functional, plus one constant for each method, which puts crystalline ZnO's highest peak at 537.6 eV, the median of seven published spectra, which span 1.1 eV. Lines are Gaussians, 1 eV wide at half height, and there are no vibrations or excitations of a second electron. Everything is for 528 to 548 eV. The edge is where the cross-section first reaches 0.25 Mb, the mean energy is weighted by it, and a peak is a maximum that stands out by 3% of the highest. An initial-state shift is the depth of r²SCAN's 1s level with no hole, less the mean in the perfect cell. For that, the levels of the half of the atoms that lie furthest from the defect are aligned with the perfect cell's. The O is the hydroxyl's, or at a vacancy the one within 4 Å whose level the vacancy changes most, up or down. It's compared with the O at the same site of the perfect film. A film's spectrum would be the mean over all its O. The initial-state shifts aren't corrected for the charged defect's periodic images or background. In, Ga and Zn count as bonded to O within 2.65, 2.35 and 2.5 Å, and to H within 2.45, 2.2 and 2.25, and H to O within 1.3.", "film's_making": "The film is modelled by 6 cubic, periodic and stoichiometric cells of 168 atoms, with no surface and no hydrogen of their own. A learned potential cooled each from a melt, at 10 K/ps from 1,900 to 700 K, at no pressure. 2 more of this film's cells were dropped for beginning to crystallise. r²SCAN relaxed the cells to zero pressure, though a cube keeps a shear stress of about 1 GPa, and aged them: it put a vacancy (neutral, and +2) or a proton at each O, or a hydride beside each metal atom, relaxed, undid that and relaxed again, and kept any form that was over 0.04 eV lower with no O–O or metal–metal bond. A wider search can still find lower ones. A sputtered or ALD film isn't made so, and its structure may differ.", "known_errors": "At three sites in r²SCAN with a whole hole, a 3×3×3 mesh in place of the four k-points changed the cross-section by 1% on average, and moved the edge and peaks by at most 0.1 eV, though a faint peak can come or go. No larger cell was tried, and no second code has repeated a spectrum.", "lab_check": "Six measured peaks of crystalline β-Ga₂O₃, In₂O₃ and Mg(OH)₂ were compared with our nearest ones. On the scale that we had fixed beforehand, from the highest peaks of ZnO and MgO, r²SCAN's with a whole hole were 1.0 eV off on average, or 30% of the peaks' spacing, which misses our bar of 15%. That matched different peaks of MgO, so after seeing the spectra we set the scale here on ZnO alone. On it the miss is 0.5 eV (15%) with a whole hole in either functional, which is no fresh test. Half a hole does as well on the oxides, but gives no separate first peak in the hydroxide. The heights weren't checked, and we found no measured spectrum of a film like these or of a defect.", "series": "O K edges: added H atoms in amorphous In–Ga–Zn oxide (In:Ga:Zn = 5:1:3)", "cell": {"name": "cell 4, site 84", "atoms_with_no_defect": "In40 Ga8 Zn24 O96", "side_Å": 13.02, "film's_density_g/cm³": 6.31}, "charge": "+1", "hydrogen_is": "a hydroxyl", "atoms_within_4_Å_of_the_defect_or_described_below,_by_their_numbers_in_this_cell,_xyz_in_Å": "H 168: 0.00 0.00 0.00; O 133: 0.21 0.53 0.80; O 124: 1.18 -0.64 -1.35; O 149: -0.41 -2.19 0.44; In 13: 2.13 0.86 -0.36; In 1: 0.54 -1.16 2.16; In 4: -1.73 1.25 1.48; Ga 43: -2.02 -1.63 -0.32; O 78: -2.74 0.09 0.03; In 2: 1.73 -2.59 -0.66; O 75: -1.70 -1.56 -2.21; O 132: 2.42 -1.84 1.23; O 84: -1.81 -0.61 2.72; In 32: 0.28 -1.39 -3.06; O 101: 1.66 2.75 -1.03; O 137: -1.43 2.13 -2.31; O 95: -1.27 3.19 0.50; Zn 63: -3.03 1.26 -1.63; O 146: 2.93 1.79 1.39; O 128: 1.48 0.19 3.55; In 29: -0.30 3.67 -1.30", "O": "atom 133", "is": "a hydroxyl's O", "neighbours_(and_how_many_O_each_metal_has)": "In at 2.18 Å (6 O), In at 2.19 Å (6 O), In at 2.27 Å (5 O); H at 0.984 Å", "from_the_defect_Å": 0.98, "in_the_perfect_film": "In at 2.06 Å (6 O), In at 2.07 Å (6 O), In at 2.10 Å (5 O)", "moved_from_there_Å": 0.36, "initial-state_shift_in_r²SCAN_eV": 1.37, "of_which_the_change_from_the_perfect_film_eV": 1.79, "absorption_in_the_perfect_film": {"cross-section_in_Mb_at_every_0.5_eV_from_528_eV": {"r²SCAN, whole hole": "0.00 0.00 0.00 0.00 0.01 0.04 0.11 0.23 0.47 0.76 0.93 0.96 0.81 0.59 0.53 0.53 0.50 0.51 0.65 0.79 0.84 0.82 0.82 0.77 0.65 0.55 0.48 0.43 0.40 0.36 0.34 0.35 0.35 0.32 0.30 0.29 0.28 0.29 0.33 0.33 0.31", "r²SCAN, half a hole": "0.00 0.00 0.00 0.01 0.04 0.09 0.16 0.30 0.50 0.68 0.86 1.01 0.89 0.71 0.65 0.58 0.52 0.59 0.75 0.88 0.95 0.97 1.01 0.95 0.86 0.74 0.64 0.59 0.51 0.46 0.46 0.45 0.41 0.38 0.35 0.32 0.32 0.36 0.37 0.35 0.34", "LAK, whole hole": "0.00 0.00 0.00 0.00 0.01 0.05 0.11 0.24 0.47 0.74 0.90 0.95 0.82 0.61 0.54 0.51 0.48 0.50 0.63 0.75 0.80 0.79 0.78 0.74 0.63 0.53 0.46 0.43 0.40 0.36 0.34 0.35 0.34 0.31 0.29 0.28 0.27 0.29 0.32 0.32 0.30"}, "peaks_in_eV_(and_Mb)": {"r²SCAN, whole hole": "533.3 (0.96), 538.0 (0.84), 547.2 (0.34)", "r²SCAN, half a hole": "533.5 (1.01), 539.0 (1.01), 546.8 (0.37)", "LAK, whole hole": "533.4 (0.95), 538.1 (0.80)"}, "edge_eV": {"r²SCAN, whole hole": 531.55, "r²SCAN, half a hole": 531.35, "LAK, whole hole": 531.54}, "mean_energy_eV": {"r²SCAN, whole hole": 538.34, "r²SCAN, half a hole": 538.52, "LAK, whole hole": 538.32}}, "absorption_with_the_defect": {"cross-section_in_Mb_at_every_0.5_eV_from_528_eV": {"r²SCAN, whole hole": "0.00 0.00 0.00 0.00 0.00 0.00 0.00 0.00 0.00 0.02 0.06 0.16 0.35 0.68 1.01 1.25 1.47 1.30 0.90 0.75 0.68 0.66 0.74 0.93 0.99 0.96 0.91 0.87 0.73 0.58 0.47 0.38 0.32 0.29 0.28 0.28 0.28 0.28 0.27 0.26 0.29", "r²SCAN, half a hole": "0.00 0.00 0.00 0.00 0.00 0.00 0.00 0.00 0.01 0.05 0.10 0.18 0.34 0.53 0.72 0.94 1.04 0.98 0.96 0.94 0.79 0.73 0.87 1.01 1.10 1.12 1.12 1.15 1.11 0.99 0.78 0.59 0.49 0.42 0.40 0.38 0.37 0.34 0.31 0.32 0.34", "LAK, whole hole": "0.00 0.00 0.00 0.00 0.00 0.00 0.00 0.00 0.00 0.01 0.05 0.13 0.30 0.63 0.99 1.29 1.53 1.37 0.90 0.72 0.66 0.63 0.68 0.84 0.94 0.93 0.89 0.84 0.75 0.60 0.49 0.39 0.32 0.29 0.28 0.27 0.28 0.29 0.27 0.26 0.28"}, "peaks_in_eV_(and_Mb)": {"r²SCAN, whole hole": "536.1 (1.48), 539.9 (0.99)", "r²SCAN, half a hole": "536.0 (1.04), 541.4 (1.15)", "LAK, whole hole": "536.1 (1.54), 540.1 (0.94)"}, "edge_eV": {"r²SCAN, whole hole": 533.79, "r²SCAN, half a hole": 533.75, "LAK, whole hole": 533.89}, "mean_energy_eV": {"r²SCAN, whole hole": 539.26, "r²SCAN, half a hole": 539.95, "LAK, whole hole": 539.28}}, "change_from_the_perfect_film_eV": {"edge": {"r²SCAN, whole hole": 2.24, "r²SCAN, half a hole": 2.41, "LAK, whole hole": 2.35}, "mean energy": {"r²SCAN, whole hole": 0.92, "r²SCAN, half a hole": 1.43, "LAK, whole hole": 0.97}}, "run_times": ["r²SCAN ground state, with core levels and field gradients, in VASP, 2 runs (168 to 169 atoms): 515 to 646 s each on 16 vCPUs (AMD EPYC).", "r²SCAN single point with a core hole, and its absorption at that density, in VASP, 2 runs (168 to 169 atoms): 1,838 to 2,049 s each on 16 vCPUs (AMD EPYC, Intel Xeon).", "r²SCAN single point with half a core hole, and its absorption at that density, in VASP, 2 runs (168 to 169 atoms): 2,094 to 2,880 s each on 16 vCPUs (AMD EPYC, Intel Xeon).", "LAK single point with a core hole, and its absorption at that density, in VASP, 2 runs (168 to 169 atoms): 2,067 to 3,290 s each on 16 vCPUs (AMD EPYC).", "LAK ground state, with core levels and field gradients, in VASP, 2 runs (168 to 169 atoms): 1,014 to 1,178 s each on 16 vCPUs (AMD EPYC)."]}